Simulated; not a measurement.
{"formula": "Bi2S3", "space_group": "C2/m", "property": "refractive index and optical absorption", "method": {"name": "r²SCAN+rVV10 by independent particles, moved to HSE06's gap, without excitons, local fields, phonons or spin–orbit coupling", "program": "dft", "known_error": "In our tests on 54 crystals with direct gaps over 1.2 eV, it missed the refractive index measured below the gap by 3% on average, while Abbe numbers were about a quarter too high, and absorption near the edge was often only half the measured."}, "notes": ["Local fields would lower the index and the absorption most for light polarised perpendicular to its layers. In our tests on four layered semiconductors, that index less the one within the layers was 0.2 to 0.6 too high, so a large birefringence may be half the real one, and a small one many times too small or of the wrong sign. If p, d or f levels of Bi form a band edge, spin–orbit coupling mixes them, which can brighten a weak or forbidden transition, though not one that parity forbids, and can shrink the spread between polarisations.", "The onsets share the error of HSE06's gap. In our tests on 56 compounds of Tl, Pb or Bi, HSE06 without spin–orbit coupling missed the measured gap by 0.5 eV on average, and was usually too wide.", "Coordinates of k are in the reciprocal axes of the conventional cell.", "The remaining notes are on the crystal's structure and ground state.", "Without spin–orbit coupling, the gap in r²SCAN+rVV10 of a compound of Pb, Bi or Po can be far wider than the real one, as it is in PbTe and Bi₂Te₃.", "With spin–orbit coupling a gap in r²SCAN+rVV10 is usually too narrow, so it needn't be nearer the real one than the gap without."], "caution": "Some of these results are doubtful; see the notes after them.", "values": {"refractive_index_at_long_wavelengths": 3.31, "electronic_permittivity": 10.9, "refractive_index_at_589_nm": 4.04, "refractive_index_at_589_nm_by_polarisation": {"at 22° from a": 3.77, "at 16° from c": 4.17, "along b": 4.18}, "birefringence_at_long_wavelengths": 0.273, "birefringence_at_589_nm": 0.405, "abbe_number": null, "onset_of_direct_absorption_at_1_per_μm_eV": 1.9, "onset_above_band_gap_eV": 0.12, "onset_of_direct_absorption_at_10_per_μm_eV": 2.31, "direct_absorption_at_589_nm_per_μm": 6.0, "efficiency_of_an_ideal_solar_cell_0.5_μm_thick_by_direct_absorption_percent": 23.4}, "measured": ["Measured on Bi2S3 (orthorhombic, Pnma): electronic permittivity 10.9."], "structure": {"cell": {"a": 14.518, "b": 3.976, "c": 9.397, "beta": 95.62}, "sites": [["Bi", "4i", 0.1207, 0, 0.4892], ["Bi", "4i", 0.3171, 0, 0.8707], ["S", "4i", 0.135, 0, 0.9416], ["S", "4i", 0.2623, 0, 0.3412], ["S", "4i", 0.4606, 0, 0.6766]], "relaxed_in": "r²SCAN+rVV10", "starting_structure": "a guess, made by putting other elements into a known structure and scaling its cell"}, "ground_state": {"method": "r²SCAN+rVV10", "program": "dft", "energy_above_hull_meV_per_atom": 60, "magnetic_order": "none"}, "notes_on_the_results": {"notes": ["Every transition is moved up by 0.33 eV, which makes the least direct gap 1.84 eV, as in HSE06. The band gap in HSE06 is 1.78 eV, and without phonons nothing is absorbed between the two.", "The transition across r²SCAN+rVV10's least direct gap, at a point near k = (0.4, 0, −0.4), is weak: its Kane energy 2|p|²/m is 0.23 eV, as a mean over polarisations. The first transition at that point whose mean Kane energy is 1 eV or more lies 0.65 eV higher.", "Some polarisation reaches 1 per μm at 1.87 eV, and at 1.95 eV all of them do, a spread of 0.08 eV. The first polarisation lies at 10° from a and the last along b, 90° apart.", "Up to 9 eV, the mean ε₂, smoothed, has a peak of 21 at 4.1 eV.", "Light of 589 nm lies above the direct gap, so the index there is the real part of a complex one, which we haven't tested and which can change fast with the wavelength. The mean index rises by 0.3780 from 656 to 486 nm, for an Abbe number of 8.0, which doesn't count, since the crystal absorbs at or near those wavelengths.", "Sunlight (AM1.5G) offers 20.2 mA/cm² above the band gap of 1.78 eV, of which a film 500 nm thick on a mirror, with no reflection at its front, absorbs 17.2 by direct transitions. With only the radiative loss of a perfect absorber with that gap, a film's efficiency would be 23.4%.", "Spin–orbit coupling, which is left out, narrows the least direct gap by 0.56 eV, and may move the onsets by as much. The absorption at 589 nm could then be much stronger. A solar cell's efficiency could be far from this one.", "The remaining notes are on the crystal's structure and ground state.", "The crystal's relaxation moved far from the starting structure.", "The crystal lies 60 meV per atom above another structure of this formula, a measured one (COD 9003474) in space group Pnma."]}, "run_times": {"this_property": ["HSE06 single point with band energies (10 atoms, 60 k-points, bands at 9 k-points): 29 s on 16 vCPUs (AMD EPYC).", "r²SCAN+rVV10 single point with independent-particle optics, 2 runs (10 atoms, 81 k-points): 29 s (1 k-point for the optics, 19 empty bands) and 8.5 min (49 empty bands) on 4 vCPUs (AMD EPYC).", "Together these used 44 vCPU-minutes."]}}